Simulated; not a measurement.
{"material": "amorphous TiZrO₄ on InAlAs₂", "family": "amorphous insulators on silicon, germanium and other cubic channels", "design": {"channel": "InAlAs2", "host": "Ti", "guest": "Zr", "share": 0.5, "nitrogen": 0}, "what": "one periodic stack of amorphous TiZrO₄ and InAlAs₂(001), with two interfaces", "formula": "Al24In24Ti23Zr23As40O104", "method": "A stack is periodic, with two abrupt interfaces on InAlAs₂(001), and has no native oxide, interlayer, hydrogen or fixed charge. Both of the channel's faces end in Al and In. The insulator has just enough extra anions to take the electrons of the faces' cut bonds. The channel is an unstrained, ordered cell of eight atoms, and not a random alloy. The insulator was melted and quenched between the faces by the learned potential PET-MAD, with every mass set to 25 u, under restraints that keep the channel whole, its back bonds free of anions, the anions apart and the film unpolarised. Then r²SCAN relaxed it for up to about eight steps at one k-point, with the channel's inner planes held, and lined up the two sides by the potentials at their atoms. The insulator's edges are medians over 6 cells of the glass alone, which PET-MAD quenched and r²SCAN relaxed. They are from PBE0 with 1/ε∞ of exact exchange, in one snapshot of PET-MAD's zero-point and 300 K vibrations. The channel's edges are HSE06's at r²SCAN's lattice, with the valence edge raised as spin–orbit coupling raises r²SCAN's. The code is our DFT code, but for the channel's lattice and spin–orbit shift and the glass's ε∞, which are VASP's.", "check_against_measurements": {"summary": "This method failed its check, against internal photoemission from one group on 12 channels and photoemission from seven groups on silicon. Between channels, a change in the insulator's conduction edge over the channel's valence edge was 0.68 eV off (root mean square), where 0.5 was allowed and predicting no change gives 0.70. A change of insulator was 0.69 eV off for electrons, against 0.64, and 0.87 for holes, against 0.92. Without silica, both were about twice as far off as predicting no change. Against internal photoemission, the conduction edges of insulators other than silica lay 0.5 eV too low on silicon, on average, and 0.5 eV too high on germanium. Barriers for holes were 0.7 eV too high on average, and Al₂O₃'s and HfO₂'s on silicon 0.9 to 2.3 eV too high. Nine of the alloy channels weren't compared, SiGe among them. The channel's gap, which the barrier for electrons subtracts, is unchecked, as are the density, the permittivity and the bonds.", "properties": {}}, "caveats": ["The potential feels no long-range field, and it sets where the ions near the interface end up, and so the interface's dipole. Melting eight pairs again in r²SCAN moved their mean barriers by up to 0.7 eV, and the standard errors leave that out.", "A stack has a gap if r²SCAN gives it over 0.3 eV at its one k-point. The others are averaged in, and the mean is unsound if they are the majority.", "By our own rule, a cell is partly crystallised if its cations' strongest Bragg peak is over half a perfect crystal's. Glassy ones have 0.15 to 0.4 of it, and some lie between.", "The hybrid's gaps of these glasses can miss those of real films by about 2 eV either way. Silica's is 9.9 eV against a measured 8.9 (Afanas'ev and Stesmans, 2000)."], "this_stack": {"electron_barrier_ev": 0.704, "hole_barrier_ev": 2.971, "r2scan_gap_at_one_k_point_ev": 1.185}, "mean_of_all_stacks": {"electron_barrier_ev": 0.778, "hole_barrier_ev": 2.897, "percent_with_a_gap": 100.0}, "partly_crystallised": false, "strongest_bragg_peak_of_the_cations": 0.4, "mean_atom_of_the_channel_faces": {"bonds_to_insulator_anions": 2.062, "bonds_to_insulator_cations": 0.0, "bonds_along_the_face": 0.0, "share_with_under_four_bonds": 0.0}, "largest_force_left_ev_angstrom": 0.084, "quench_ps": 14.1, "structure_from_learned_potential": {"lattice_angstrom": [[11.771, 0.0, 0.0], [0.0, 11.771, 0.0], [0.0, 0.0, 30.793]], "sites_fractional": [["Al", 0.0063, 0.027, 0.4831], ["In", 0.2266, 0.2343, 0.4777], ["Al", 0.9863, 0.483, 0.4754], ["In", 0.2641, 0.758, 0.4731], ["Al", 0.4781, 0.9733, 0.4785], ["In", 0.769, 0.2823, 0.4806], ["Al", 0.4921, 0.5066, 0.4779], ["In", 0.6989, 0.7337, 0.4833], ["As", 0.1081, 0.3676, 0.4273], ["As", 0.3808, 0.121, 0.433], ["As", 0.1037, 0.8758, 0.4349], ["As", 0.3846, 0.623, 0.4257], ["As", 0.6085, 0.3737, 0.4326], ["As", 0.8835, 0.1344, 0.4318], ["As", 0.6074, 0.8732, 0.4279], ["As", 0.872, 0.63, 0.4368], ["Al", 0.9958, 0.2462, 0.3804], ["In", 0.2439, 0.9958, 0.384], ["Al", 0.9942, 0.7482, 0.3854], ["In", 0.2459, 0.4956, 0.3818], ["Al", 0.4977, 0.2455, 0.384], ["In", 0.7513, 0.0015, 0.3841], ["Al", 0.4987, 0.748, 0.3801], ["In", 0.7474, 0.5002, 0.3843], ["As", 0.1142, 0.125, 0.3345], ["As", 0.3858, 0.375, 0.3345], ["As", 0.1142, 0.625, 0.3345], ["As", 0.3858, 0.875, 0.3345], ["As", 0.6142, 0.125, 0.3345], ["As", 0.8858, 0.375, 0.3345], ["As", 0.6142, 0.625, 0.3345], ["As", 0.8858, 0.875, 0.3345], ["Al", 0.0, 0.0, 0.2867], ["In", 0.25, 0.25, 0.2867], ["Al", 0.0, 0.5, 0.2867], ["In", 0.25, 0.75, 0.2867], ["Al", 0.5, 0.0, 0.2867], ["In", 0.75, 0.25, 0.2867], ["Al", 0.5, 0.5, 0.2867], ["In", 0.75, 0.75, 0.2867], ["As", 0.1142, 0.375, 0.2389], ["As", 0.3858, 0.125, 0.2389], ["As", 0.1142, 0.875, 0.2389], ["As", 0.3858, 0.625, 0.2389], ["As", 0.6142, 0.375, 0.2389], ["As", 0.8858, 0.125, 0.2389], ["As", 0.6142, 0.875, 0.2389], ["As", 0.8858, 0.625, 0.2389], ["Al", 0.0, 0.25, 0.1911], ["In", 0.25, 0.0, 0.1911], ["Al", 0.0, 0.75, 0.1911], ["In", 0.25, 0.5, 0.1911], ["Al", 0.5, 0.25, 0.1911], ["In", 0.75, 0.0, 0.1911], ["Al", 0.5, 0.75, 0.1911], ["In", 0.75, 0.5, 0.1911], ["As", 0.1142, 0.125, 0.1433], ["As", 0.3858, 0.375, 0.1433], ["As", 0.1142, 0.625, 0.1433], ["As", 0.3858, 0.875, 0.1433], ["As", 0.6142, 0.125, 0.1433], ["As", 0.8858, 0.375, 0.1433], ["As", 0.6142, 0.625, 0.1433], ["As", 0.8858, 0.875, 0.1433], ["Al", 0.0049, 0.9968, 0.0988], ["In", 0.2449, 0.2599, 0.0925], ["Al", 0.0021, 0.5007, 0.0941], ["In", 0.2554, 0.745, 0.0973], ["Al", 0.5057, 0.0034, 0.0922], ["In", 0.7463, 0.2517, 0.094], ["Al", 0.5006, 0.5038, 0.0934], ["In", 0.7498, 0.7459, 0.0912], ["As", 0.1063, 0.3796, 0.0448], ["As", 0.3903, 0.1354, 0.0453], ["As", 0.1142, 0.8685, 0.0519], ["As", 0.3923, 0.6376, 0.0448], ["As", 0.617, 0.3827, 0.0446], ["As", 0.9004, 0.1269, 0.0546], ["As", 0.6261, 0.8829, 0.0393], ["As", 0.8866, 0.6174, 0.0424], ["Al", 0.9674, 0.2025, 0.983], ["In", 0.2609, 0.9841, 0.0085], ["Al", 0.0107, 0.7439, 0.9983], ["In", 0.2249, 0.5318, 0.0041], ["Al", 0.4927, 0.2748, 0.9946], ["In", 0.8196, 0.9744, 0.0029], ["Al", 0.4799, 0.7849, 0.9938], ["In", 0.7891, 0.4535, 0.9941], ["O", 0.7067, 0.5311, 0.8307], ["O", 0.9175, 0.2043, 0.5776], ["Ti", 0.9681, 0.5991, 0.7247], ["Zr", 0.8807, 0.6747, 0.6072], ["Ti", 0.5308, 0.0691, 0.5663], ["O", 0.0325, 0.7291, 0.5567], ["O", 0.3102, 0.6266, 0.6726], ["Ti", 0.5689, 0.19, 0.6986], ["O", 0.9755, 0.3757, 0.639], ["Ti", 0.0969, 0.8472, 0.586], ["Zr", 0.8691, 0.9744, 0.806], ["O", 0.8867, 0.6594, 0.8546], ["O", 0.5199, 0.5984, 0.6854], ["O", 0.8361, 0.8471, 0.5933], ["Zr", 0.6724, 0.439, 0.7705], ["O", 0.939, 0.8569, 0.972], ["O", 0.8264, 0.2575, 0.695], ["O", 0.9139, 0.9627, 0.7321], ["O", 0.1263, 0.7969, 0.8165], ["Ti", 0.1885, 0.6748, 0.9131], ["O", 0.0462, 0.2343, 0.7226], ["Ti", 0.9327, 0.2896, 0.7584], ["Zr", 0.0217, 0.9603, 0.9232], ["O", 0.4985, 0.8887, 0.8955], ["O", 0.1456, 0.6167, 0.8617], ["O", 0.1161, 0.6624, 0.9727], ["Ti", 0.9739, 0.2125, 0.8551], ["O", 0.2345, 0.3342, 0.901], ["Zr", 0.8859, 0.3669, 0.576], ["O", 0.2054, 0.9086, 0.5457], ["O", 0.0179, 0.7878, 0.638], ["O", 0.3859, 0.1803, 0.7961], ["O", 0.7023, 0.4666, 0.7067], ["O", 0.3855, 0.889, 0.9734], ["O", 0.6091, 0.6072, 0.7675], ["O", 0.903, 0.9923, 0.5204], ["O", 0.4985, 0.2304, 0.5713], ["O", 0.2669, 0.69, 0.537], ["O", 0.9285, 0.4326, 0.727], ["O", 0.3175, 0.7651, 0.9008], ["O", 0.395, 0.4367, 0.5109], ["Ti", 0.8325, 0.4104, 0.6766], ["O", 0.2067, 0.392, 0.6729], ["Ti", 0.1407, 0.6011, 0.5519], ["O", 0.3743, 0.0356, 0.5506], ["O", 0.6904, 0.0646, 0.7034], ["O", 0.454, 0.3252, 0.8837], ["Zr", 0.8752, 0.0359, 0.5811], ["O", 0.3833, 0.1056, 0.9186], ["O", 0.9387, 0.9154, 0.8698], ["Ti", 0.0993, 0.4697, 0.635], ["O", 0.9226, 0.3332, 0.8824], ["O", 0.0776, 0.1252, 0.8873], ["Zr", 0.6247, 0.6077, 0.5712], ["O", 0.2134, 0.7532, 0.7439], ["O", 0.0845, 0.5868, 0.6731], ["O", 0.693, 0.0288, 0.59], ["O", 0.7989, 0.8063, 0.6776], ["Ti", 0.9953, 0.7679, 0.853], ["O", 0.7586, 0.3917, 0.621], ["O", 0.5744, 0.2113, 0.9538], ["O", 0.5082, 0.425, 0.7976], ["O", 0.5026, 0.9271, 0.5961], ["O", 0.2987, 0.3878, 0.7515], ["Zr", 0.7614, 0.6999, 0.8089], ["O", 0.7415, 0.488, 0.9308], ["O", 0.3139, 0.9787, 0.8526], ["O", 0.2573, 0.2478, 0.5476], ["Ti", 0.9296, 0.8765, 0.6796], ["O", 0.8915, 0.0252, 0.6542], ["O", 0.0517, 0.9992, 0.5901], ["Ti", 0.499, 0.5875, 0.8161], ["O", 0.075, 0.5674, 0.7652], ["O", 0.5561, 0.7293, 0.8411], ["Zr", 0.1974, 0.6501, 0.7959], ["Zr", 0.3622, 0.844, 0.5662], ["O", 0.4794, 0.9355, 0.7842], ["Ti", 0.4291, 0.3102, 0.7692], ["Ti", 0.3509, 0.0268, 0.7997], ["Zr", 0.7029, 0.183, 0.8131], ["O", 0.5738, 0.0455, 0.5123], ["O", 0.0075, 0.7591, 0.7182], ["O", 0.6863, 0.0156, 0.7882], ["Ti", 0.625, 0.3179, 0.5927], ["O", 0.4743, 0.0645, 0.7034], ["O", 0.8453, 0.1223, 0.8472], ["Zr", 0.2088, 0.0792, 0.5658], ["O", 0.9182, 0.075, 0.9545], ["Ti", 0.355, 0.4193, 0.9156], ["Zr", 0.6648, 0.8572, 0.6091], ["Zr", 0.2876, 0.0113, 0.6872], ["Zr", 0.0884, 0.8943, 0.761], ["O", 0.7956, 0.3419, 0.7982], ["Ti", 0.842, 0.1017, 0.7042], ["O", 0.5797, 0.0914, 0.8555], ["O", 0.4638, 0.7102, 0.6023], ["O", 0.4024, 0.4051, 0.6311], ["O", 0.0239, 0.282, 0.8055], ["O", 0.8248, 0.6267, 0.7513], ["Zr", 0.5962, 0.9339, 0.7318], ["O", 0.8488, 0.1482, 0.7653], ["O", 0.7403, 0.8572, 0.8403], ["O", 0.1167, 0.1934, 0.9738], ["O", 0.249, 0.9886, 0.7598], ["O", 0.5772, 0.8196, 0.6779], ["O", 0.2712, 0.1779, 0.708], ["O", 0.2278, 0.7929, 0.6135], ["O", 0.6474, 0.7767, 0.5497], ["Zr", 0.3798, 0.4687, 0.6857], ["O", 0.4476, 0.5627, 0.8758], ["O", 0.8859, 0.3196, 0.9782], ["Ti", 0.3571, 0.9512, 0.9121], ["O", 0.4709, 0.3218, 0.7099], ["O", 0.1196, 0.1056, 0.5041], ["Zr", 0.5873, 0.9192, 0.8388], ["O", 0.2117, 0.4801, 0.5865], ["O", 0.0791, 0.7935, 0.9071], ["O", 0.3896, 0.36, 0.9686], ["O", 0.2615, 0.0622, 0.6275], ["O", 0.2766, 0.55, 0.9368], ["O", 0.59, 0.5953, 0.5039], ["O", 0.6088, 0.2514, 0.7613], ["O", 0.1326, 0.9259, 0.6928], ["O", 0.8605, 0.5845, 0.6682], ["Zr", 0.2113, 0.1768, 0.9234], ["O", 0.4055, 0.8545, 0.5007], ["O", 0.367, 0.6161, 0.793], ["Ti", 0.4682, 0.713, 0.8968], ["O", 0.9189, 0.8091, 0.7968], ["Zr", 0.365, 0.3718, 0.5681], ["O", 0.6059, 0.2307, 0.646], ["O", 0.5249, 0.7025, 0.9497], ["O", 0.7248, 0.2939, 0.5479], ["O", 0.0318, 0.0158, 0.7998], ["O", 0.1009, 0.5464, 0.5016], ["Ti", 0.5392, 0.2079, 0.8975], ["Ti", 0.1884, 0.2937, 0.7191], ["O", 0.1998, 0.9874, 0.9384], ["O", 0.6838, 0.8013, 0.7535], ["O", 0.0035, 0.5362, 0.5884], ["O", 0.3505, 0.8468, 0.6804], ["Ti", 0.4413, 0.7231, 0.6612], ["O", 0.9043, 0.3916, 0.5077], ["O", 0.5542, 0.4491, 0.577], ["Zr", 0.6926, 0.6653, 0.7019], ["Zr", 0.7753, 0.4223, 0.877], ["Zr", 0.1752, 0.7486, 0.6792], ["O", 0.7914, 0.5786, 0.5633], ["O", 0.6701, 0.2848, 0.8688], ["O", 0.6938, 0.6794, 0.6272]]}, "structure_after_r2scan": {"lattice_angstrom": [[11.771, 0.0, 0.0], [0.0, 11.771, 0.0], [0.0, 0.0, 30.793]], "sites_fractional": [["Al", 0.0023, 0.0224, 0.4833], ["In", 0.2219, 0.2305, 0.4781], ["Al", 0.9813, 0.4785, 0.477], ["In", 0.263, 0.7567, 0.4721], ["Al", 0.4765, 0.9714, 0.4778], ["In", 0.7617, 0.2751, 0.4802], ["Al", 0.4912, 0.5019, 0.4779], ["In", 0.6979, 0.7289, 0.4821], ["As", 0.1063, 0.3673, 0.4286], ["As", 0.378, 0.1208, 0.4336], ["As", 0.1021, 0.8735, 0.435], ["As", 0.3849, 0.6214, 0.4261], ["As", 0.6059, 0.3699, 0.4321], ["As", 0.882, 0.1328, 0.4321], ["As", 0.6069, 0.8708, 0.428], ["As", 0.8716, 0.6281, 0.4375], ["Al", 0.9954, 0.2459, 0.3807], ["In", 0.2427, 0.9947, 0.3841], ["Al", 0.9938, 0.7466, 0.385], ["In", 0.2451, 0.4946, 0.3821], ["Al", 0.4952, 0.2434, 0.3833], ["In", 0.7501, 0.0001, 0.384], ["Al", 0.4975, 0.7467, 0.38], ["In", 0.7464, 0.4986, 0.3844], ["As", 0.1142, 0.125, 0.3345], ["As", 0.3858, 0.375, 0.3345], ["As", 0.1142, 0.625, 0.3345], ["As", 0.3858, 0.875, 0.3345], ["As", 0.6142, 0.125, 0.3345], ["As", 0.8858, 0.375, 0.3345], ["As", 0.6142, 0.625, 0.3345], ["As", 0.8858, 0.875, 0.3345], ["Al", 0.0, 0.0, 0.2867], ["In", 0.25, 0.25, 0.2867], ["Al", 0.0, 0.5, 0.2867], ["In", 0.25, 0.75, 0.2867], ["Al", 0.5, 0.0, 0.2867], ["In", 0.75, 0.25, 0.2867], ["Al", 0.5, 0.5, 0.2867], ["In", 0.75, 0.75, 0.2867], ["As", 0.1142, 0.375, 0.2389], ["As", 0.3858, 0.125, 0.2389], ["As", 0.1142, 0.875, 0.2389], ["As", 0.3858, 0.625, 0.2389], ["As", 0.6142, 0.375, 0.2389], ["As", 0.8858, 0.125, 0.2389], ["As", 0.6142, 0.875, 0.2389], ["As", 0.8858, 0.625, 0.2389], ["Al", 0.0, 0.25, 0.1911], ["In", 0.25, 0.0, 0.1911], ["Al", 0.0, 0.75, 0.1911], ["In", 0.25, 0.5, 0.1911], ["Al", 0.5, 0.25, 0.1911], ["In", 0.75, 0.0, 0.1911], ["Al", 0.5, 0.75, 0.1911], ["In", 0.75, 0.5, 0.1911], ["As", 0.1142, 0.125, 0.1433], ["As", 0.3858, 0.375, 0.1433], ["As", 0.1142, 0.625, 0.1433], ["As", 0.3858, 0.875, 0.1433], ["As", 0.6142, 0.125, 0.1433], ["As", 0.8858, 0.375, 0.1433], ["As", 0.6142, 0.625, 0.1433], ["As", 0.8858, 0.875, 0.1433], ["Al", 0.0045, 0.9971, 0.0983], ["In", 0.2447, 0.2592, 0.0929], ["Al", 0.0042, 0.4992, 0.094], ["In", 0.2567, 0.7435, 0.0973], ["Al", 0.5058, 0.0024, 0.0922], ["In", 0.747, 0.2509, 0.0947], ["Al", 0.5021, 0.5021, 0.0935], ["In", 0.7501, 0.7458, 0.0918], ["As", 0.1047, 0.3746, 0.044], ["As", 0.3901, 0.1348, 0.045], ["As", 0.1144, 0.8672, 0.052], ["As", 0.3928, 0.6347, 0.0447], ["As", 0.6191, 0.3807, 0.0444], ["As", 0.8999, 0.1276, 0.0541], ["As", 0.6264, 0.8819, 0.0396], ["As", 0.8867, 0.6169, 0.043], ["Al", 0.9682, 0.1995, 0.9822], ["In", 0.2593, 0.9839, 0.0087], ["Al", 0.0117, 0.7435, 0.9992], ["In", 0.2255, 0.528, 0.0053], ["Al", 0.4952, 0.2712, 0.9951], ["In", 0.8189, 0.9733, 0.0029], ["Al", 0.4796, 0.782, 0.9951], ["In", 0.7926, 0.4504, 0.9949], ["O", 0.7056, 0.522, 0.8316], ["O", 0.9032, 0.194, 0.5776], ["Ti", 0.9685, 0.5904, 0.7272], ["Zr", 0.8734, 0.6737, 0.6126], ["Ti", 0.5232, 0.0657, 0.5654], ["O", 0.0395, 0.7385, 0.5502], ["O", 0.3085, 0.6161, 0.6704], ["Ti", 0.5628, 0.1801, 0.6992], ["O", 0.9674, 0.3806, 0.6337], ["Ti", 0.0943, 0.8441, 0.5856], ["Zr", 0.869, 0.9653, 0.8065], ["O", 0.8861, 0.652, 0.855], ["O", 0.5167, 0.5913, 0.687], ["O", 0.8297, 0.8412, 0.5951], ["Zr", 0.669, 0.4307, 0.7715], ["O", 0.9391, 0.8559, 0.9726], ["O", 0.8254, 0.2503, 0.6946], ["O", 0.9093, 0.9542, 0.7323], ["O", 0.1282, 0.7921, 0.8174], ["Ti", 0.1865, 0.669, 0.9149], ["O", 0.0429, 0.2265, 0.7208], ["Ti", 0.9303, 0.2816, 0.7576], ["Zr", 0.0215, 0.9561, 0.9231], ["O", 0.4984, 0.8811, 0.8966], ["O", 0.1378, 0.6148, 0.8631], ["O", 0.1174, 0.6603, 0.974], ["Ti", 0.9753, 0.2041, 0.8539], ["O", 0.2374, 0.3299, 0.9024], ["Zr", 0.8692, 0.353, 0.5749], ["O", 0.2052, 0.9064, 0.5466], ["O", 0.0157, 0.7803, 0.6376], ["O", 0.383, 0.1711, 0.7957], ["O", 0.6995, 0.4587, 0.7078], ["O", 0.3857, 0.8867, 0.9741], ["O", 0.6065, 0.5984, 0.7691], ["O", 0.8977, 0.9856, 0.52], ["O", 0.4901, 0.2265, 0.5708], ["O", 0.2721, 0.6862, 0.5356], ["O", 0.929, 0.4245, 0.7259], ["O", 0.3161, 0.7582, 0.9024], ["O", 0.3921, 0.4329, 0.5105], ["Ti", 0.828, 0.4058, 0.6762], ["O", 0.2041, 0.3834, 0.6717], ["Ti", 0.1411, 0.6059, 0.5528], ["O", 0.3705, 0.0353, 0.5497], ["O", 0.6867, 0.0578, 0.7039], ["O", 0.4546, 0.3166, 0.8841], ["Zr", 0.8671, 0.0236, 0.5807], ["O", 0.3826, 0.0993, 0.9194], ["O", 0.9398, 0.9083, 0.8695], ["Ti", 0.0968, 0.4702, 0.6348], ["O", 0.9258, 0.3251, 0.8811], ["O", 0.0801, 0.1203, 0.8865], ["Zr", 0.6296, 0.5972, 0.5705], ["O", 0.2101, 0.7389, 0.7441], ["O", 0.0857, 0.5762, 0.6789], ["O", 0.6871, 0.0196, 0.5903], ["O", 0.8045, 0.7888, 0.6782], ["Ti", 0.9972, 0.7593, 0.854], ["O", 0.7464, 0.3786, 0.623], ["O", 0.5761, 0.2062, 0.9543], ["O", 0.5043, 0.4174, 0.7983], ["O", 0.4955, 0.9231, 0.5956], ["O", 0.2944, 0.378, 0.7508], ["Zr", 0.7617, 0.6905, 0.8096], ["O", 0.7433, 0.4821, 0.9309], ["O", 0.3174, 0.9711, 0.8525], ["O", 0.2501, 0.2457, 0.5487], ["Ti", 0.9295, 0.8693, 0.6803], ["O", 0.8883, 0.0163, 0.6548], ["O", 0.0467, 0.9959, 0.5896], ["Ti", 0.4977, 0.5797, 0.8179], ["O", 0.0648, 0.5617, 0.7709], ["O", 0.5515, 0.7221, 0.8421], ["Zr", 0.1952, 0.6425, 0.7978], ["Zr", 0.3585, 0.838, 0.5654], ["O", 0.48, 0.9254, 0.7848], ["Ti", 0.4255, 0.3023, 0.7699], ["Ti", 0.3509, 0.0163, 0.7993], ["Zr", 0.7024, 0.1738, 0.8133], ["O", 0.5716, 0.043, 0.5121], ["O", 0.0061, 0.751, 0.7187], ["O", 0.6863, 0.0059, 0.7888], ["Ti", 0.6114, 0.3125, 0.5937], ["O", 0.4701, 0.0526, 0.705], ["O", 0.8457, 0.1147, 0.8469], ["Zr", 0.2045, 0.0759, 0.5661], ["O", 0.9189, 0.0722, 0.9536], ["Ti", 0.3587, 0.4159, 0.9161], ["Zr", 0.6532, 0.849, 0.6079], ["Zr", 0.2858, 0.0006, 0.6873], ["Zr", 0.0871, 0.8846, 0.7614], ["O", 0.795, 0.3332, 0.7968], ["Ti", 0.839, 0.0948, 0.704], ["O", 0.5817, 0.0841, 0.8561], ["O", 0.4656, 0.7072, 0.6028], ["O", 0.4036, 0.3926, 0.6312], ["O", 0.0242, 0.2718, 0.8037], ["O", 0.8231, 0.6169, 0.7527], ["Zr", 0.5957, 0.9254, 0.7321], ["O", 0.8475, 0.1395, 0.7649], ["O", 0.7387, 0.8471, 0.8411], ["O", 0.1181, 0.1858, 0.9738], ["O", 0.2482, 0.9759, 0.7598], ["O", 0.5766, 0.8139, 0.6778], ["O", 0.2679, 0.1682, 0.7064], ["O", 0.2234, 0.7796, 0.6124], ["O", 0.6471, 0.7665, 0.5492], ["Zr", 0.3759, 0.4584, 0.6851], ["O", 0.4491, 0.5535, 0.8778], ["O", 0.8891, 0.3183, 0.976], ["Ti", 0.3583, 0.9458, 0.9135], ["O", 0.469, 0.3138, 0.7107], ["O", 0.1155, 0.101, 0.5048], ["Zr", 0.5863, 0.9109, 0.8396], ["O", 0.2097, 0.477, 0.5872], ["O", 0.077, 0.7886, 0.9084], ["O", 0.396, 0.3618, 0.9692], ["O", 0.2594, 0.0474, 0.6274], ["O", 0.2752, 0.5449, 0.9373], ["O", 0.5947, 0.5863, 0.5036], ["O", 0.6047, 0.2427, 0.7624], ["O", 0.1295, 0.9158, 0.6928], ["O", 0.8548, 0.5744, 0.6697], ["Zr", 0.2128, 0.172, 0.9233], ["O", 0.4041, 0.8531, 0.5005], ["O", 0.364, 0.6077, 0.7958], ["Ti", 0.4662, 0.7063, 0.8985], ["O", 0.9208, 0.8008, 0.7972], ["Zr", 0.3564, 0.3715, 0.5677], ["O", 0.5938, 0.2173, 0.6459], ["O", 0.524, 0.6981, 0.951], ["O", 0.7119, 0.2901, 0.5481], ["O", 0.0311, 0.0085, 0.799], ["O", 0.093, 0.5396, 0.5056], ["Ti", 0.5438, 0.203, 0.8979], ["Ti", 0.1853, 0.2843, 0.7176], ["O", 0.1994, 0.9814, 0.9381], ["O", 0.6828, 0.7913, 0.7531], ["O", 0.0194, 0.5681, 0.5962], ["O", 0.3464, 0.835, 0.6807], ["Ti", 0.4391, 0.7137, 0.6612], ["O", 0.8967, 0.3857, 0.5083], ["O", 0.547, 0.4465, 0.577], ["Zr", 0.6896, 0.656, 0.7031], ["Zr", 0.7789, 0.4162, 0.8777], ["Zr", 0.1732, 0.7382, 0.679], ["O", 0.7969, 0.5639, 0.5677], ["O", 0.6729, 0.2785, 0.8687], ["O", 0.6891, 0.6726, 0.6276]]}, "definitions": "The barrier for holes is the channel's valence edge less the insulator's, and that for electrons is the insulator's conduction edge less the channel's. By our own rule, the glass's valence edge passes over one filled level for every 20 anions, which in oxides usually puts it 0.2 to 0.7 eV under the highest, and with nitrogen can put it further. Its conduction edge passes over up to as many empty levels that are spread over fewer than ten atoms.", "run_times": ["r²SCAN and HSE06 on the channel's crystal in our DFT code (8 atoms): 322 s on 16 vCPUs (Intel Xeon).", "melt, quench and vibrations of the glass with PET-MAD, 6 runs (102 atoms): 2,194 to 2,391 s each on 4 vCPUs (AMD EPYC).", "r²SCAN relaxation of the glass in our DFT code, 6 runs (102 atoms): 197 to 499 s each on 16 vCPUs (AMD EPYC, Intel Xeon).", "levels of the glass in our DFT code, once with HSE06 and twice with dielectric-dependent PBE0, 6 runs (102 atoms): 235 to 351 s each on 16 vCPUs (AMD EPYC, Intel Xeon).", "melt and quench of the insulator on the channel with PET-MAD, 10 runs (238 atoms): 1,119 to 3,636 s each on 16 vCPUs (AMD EPYC).", "r²SCAN relaxation of the stack in our DFT code, 10 runs (238 atoms): 207 to 427 s each on 16 vCPUs (AMD EPYC, Intel Xeon)."]}